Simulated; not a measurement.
{"formula": "ThCoGa", "space_group": "P-62m", "property": "electron–phonon coupling and superconductivity", "method": {"name": "Harmonic phonons and their coupling to the electrons by linear response in PBEsol, with spin–orbit coupling, and then the isotropic Eliashberg equations, with an assumed μ* of 0.13, the conventional value (arXiv:cond-mat/9604124), which we take at the phonons' root mean square energy", "program": "dft", "known_error": "In our tests on 11 heavy superconductors it gave 0.4 to 3.4 times the measured transition temperatures, and typically 0.8 times."}, "notes": ["The mesh of phonons stands for a supercell 12 Å wide. The electrons' smearing of 0.4 eV, with which the phonons were calculated, can hide a weak charge-density wave. For the sums over the Fermi surface, the phonons and their coupling were interpolated onto a much denser mesh.", "A transition temperature of zero means that none was found down to 0.1 K.", "Our own script gets the gap at 0 K, which is Δ and not 2Δ, from the isotropic transition by Mitrović's fit, the coherence length from that gap, and the penetration depth from λ and the plasma energy, as means over directions for a crystal without defects.", "It's in PBEsol since we don't run r²SCAN's linear response with spin–orbit coupling.", "The remaining notes are on the crystal's structure and ground state.", "r²SCAN puts the magnetic metals Cr, Fe and Co too low in energy beside many of their compounds, so one that has been made can seem unstable, most of all where that element is among its competing phases."], "caution": "Some of these results are doubtful; see the notes after them.", "values": {"electron_phonon_coupling_lambda": 0.38, "lambda_by_the_element_that_moves": {"Th": 0.15, "Co": 0.14, "Ga": 0.09}, "three_lowest_branches_share_of_lambda_percent": 18, "most_strongly_coupled_share_of_the_zone_that_gives_half_of_lambda_percent": 47, "superconducting_temperature_K": 0.17, "superconducting_temperature_at_other_mu_star_K": {"0.10": 0.45, "0.16": 0}, "superconducting_temperature_anisotropic_K": 0.16, "superconducting_temperature_by_mcmillans_formula_K": 0.2, "superconducting_temperature_by_allen_and_dynes_formula_K": 0.2, "superconducting_gap_meV": 0.026, "london_penetration_depth_nm": 78, "coherence_length_nm": 1800, "sommerfeld_coefficient_with_phonon_enhancement_mJ_per_K2_per_mol_of_formula_units": 6.4, "states_of_both_spins_at_fermi_level_per_eV_per_atom": 0.66, "plasma_energy_eV": 3.0, "root_mean_square_fermi_speed_1e6_m_per_s": 0.31, "coupling_weighted_logarithmic_mean_phonon_energy_meV": 13, "coupling_weighted_root_mean_square_phonon_energy_meV": 15, "lambda_times_mean_square_phonon_energy_meV2": 88, "phonon_energy_below_which_half_of_lambda_lies_meV": 14, "highest_phonon_energy_meV": 31}, "structure": {"cell": {"a": 6.957, "c": 3.979}, "sites": [["Th", "3f", 0.4199, 0, 0], ["Co", "1a", 0, 0, 0], ["Co", "2d", "1/3", "2/3", 0.5], ["Ga", "3g", 0.7715, 0, 0.5]], "relaxed_in": "r²SCAN", "starting_structure": "a calculated one from the Open Quantum Materials Database"}, "ground_state": {"method": "r²SCAN", "program": "dft", "energy_above_hull_meV_per_atom": 25, "magnetic_order": "none"}, "notes_on_the_results": {"notes": ["The values aren't for the structure given, but for the one to which it relaxes again in PBEsol without spin–orbit coupling, where its volume is 2.8% smaller.", "The anisotropic transition temperature is from equations that let the gap vary over the Fermi surface, and follow the density of states away from the Fermi level. At a quarter of that temperature, the middle 90% of the states at the Fermi level have gaps of 0.021 to 0.028 meV, a spread of 30% of their mean. With a transition under 1 K, that spread is unsure, and isn't among the values.", "With an eighth of the points on the mesh for the Fermi surface, λ comes out within 1%, and the transition within 0.1 K. The full mesh's density of states is within 3% of the converged one. The phonons' own mesh wasn't refined. At q = (0, 0, 0.5) and q = (0.5, 0, 0.5) in the reciprocal axes of the cell that is given, where a distortion would double the primitive cell, the phonons are merely interpolated, so an instability there could be missed.", "The remaining notes are on the crystal's structure and ground state.", "The crystal lies 25 meV per atom above another structure of this formula, one built by analogy with a form of CeCoGa, in space group C2/m."]}, "run_times": {"this_property": ["PBEsol single point, 2 runs (9 atoms): 9 s (96 k-points) and 23 s (637 k-points) on 4 vCPUs (Intel Xeon).", "PBEsol relaxation (9 atoms, 270 k-points, 5 steps): 26 s on 4 vCPUs (Intel Xeon).", "PBEsol+SOC DFPT electron–phonon coupling with its ground state, Boltzmann resistivity and Eliashberg equations (9 atoms, 324 k-points, 12-point q-mesh, 6,144-point fine k- and q-mesh): 22 min on 60 vCPUs (AMD EPYC).", "Together these used 22 vCPU-hours."]}}